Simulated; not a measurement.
{"series": "On bare α-Al₂O₃(0001), one Al atom takes one OCH₃ after another", "what_changes": "their number", "about": "These values are gathered from the members' own records, and the series may have further members that aren't given here. A pair of members is compared in the methods that have both. The methods disagree on it if two put it in opposite orders, each by more than any stated margin, and it's otherwise too close to tell if one is within that margin. Signs are counted likewise. A percentage is null where the mean size is within the margin. Agreement between methods doesn't show that they're right.", "quantities": [{"quantity": "the energy to take up the last ligand from its acid, in eV", "methods_and_checks": ["A model of a step in thermal atomic layer etching. Materials and reagents are varied systematically, so this pair needn't be a known or workable etch. Each value is the energy of its equation's right side less the left, so a large positive one is a very unfavourable step. What isn't in square brackets is a gas. Each gas is the one written molecule, though some would condense or form dimers, as those of Al and Ga do strongly. Plane-wave PAW DFT, with no zero-point terms. Learned potentials proposed the structures, r²SCAN+rVV10 converged them, and any other method is a single point on those. RPBE has no dispersion term, so can put a state that dispersion binds, as it does a large adsorbed molecule, far too high. This sort missed our check against whether acetylacetone etches oxide powders continuously, a little or not at all, which tests only an order. Over 9 cases, the energy of an atom's whole removal from one flat face in r²SCAN+rVV10 put 7 of 20 like pairs (35%) in the measured order, where the mark was 75% and chance gives 50%. So these energies alone don't tell which oxides an acid etches. No other acid was tested. Split afterwards, 4 of 6 pairs of one valence were right, but only 3 of the other 14. The likely reason is that these energies lack the entropy of the gas that is used up, and so favour a metal that takes more ligands. With two or more ligands on the atom, one search alone can miss a far lower form. "], "members": [{"member": "1", "note": "[surface] + CH₃OH → [Al with 1 OCH₃, 1 H].", "r²SCAN+rVV10": -1.79, "HSE06-D3(BJ)": -1.76, "rev-vdW-DF2": -1.66, "RPBE": -1.28, "ωB97M-V": -1.75}, {"member": "2", "note": "[Al with 1 OCH₃, 1 H] + CH₃OH → [Al with 2 OCH₃, 2 H]. With 2 OCH₃, the Al atom has moved 3.0 Å from its site.", "r²SCAN+rVV10": -2.53, "HSE06-D3(BJ)": -2.4, "rev-vdW-DF2": -2.32, "RPBE": -1.58, "ωB97M-V": -2.47}, {"member": "3", "note": "[Al with 2 OCH₃, 2 H] + CH₃OH → [Al with 3 OCH₃, 3 H]. With 2 OCH₃, the Al atom has moved 3.0 Å from its site. With 3 OCH₃, the Al atom has moved 5.6 Å from its site.", "r²SCAN+rVV10": -3.39, "HSE06-D3(BJ)": -3.34, "rev-vdW-DF2": -3.13, "RPBE": -2.46, "ωB97M-V": -3.36}], "agreement": {"margin": 0.03, "all methods but RPBE": {"on_each_member's_sign": {"agree": 3, "disagree": 0}, "on_each_pair's_order": {"agree": 3, "disagree": 0}}, "all methods": {"on_each_member's_sign": {"agree": 3, "disagree": 0}, "on_each_pair's_order": {"agree": 3, "disagree": 0}}, "HSE06-D3(BJ) against r²SCAN+rVV10": {"on_each_member's_sign": {"agree": 3, "disagree": 0}, "on_each_pair's_order": {"agree": 3, "disagree": 0}, "mean_difference": 0.07, "mean_absolute_difference_as_percent_of_the_mean_size": 2.7, "mean_absolute_difference_in_changes_between_members_as_percent_of_their_mean_size": 6.2}, "rev-vdW-DF2 against r²SCAN+rVV10": {"on_each_member's_sign": {"agree": 3, "disagree": 0}, "on_each_pair's_order": {"agree": 3, "disagree": 0}, "mean_difference": 0.2, "mean_absolute_difference_as_percent_of_the_mean_size": 7.8, "mean_absolute_difference_in_changes_between_members_as_percent_of_their_mean_size": 8.1}, "ωB97M-V against r²SCAN+rVV10": {"on_each_member's_sign": {"agree": 3, "disagree": 0}, "on_each_pair's_order": {"agree": 3, "disagree": 0}, "mean_difference": 0.0433, "mean_absolute_difference_as_percent_of_the_mean_size": 1.7, "mean_absolute_difference_in_changes_between_members_as_percent_of_their_mean_size": 1.9}, "RPBE against r²SCAN+rVV10": {"on_each_member's_sign": {"agree": 3, "disagree": 0}, "on_each_pair's_order": {"agree": 3, "disagree": 0}, "mean_difference": 0.797, "mean_absolute_difference_as_percent_of_the_mean_size": 31.0, "mean_absolute_difference_in_changes_between_members_as_percent_of_their_mean_size": 27.5}}}]}